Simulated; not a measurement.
{"formula": "BeO", "space_group": "P6_3/m", "property": "band gap", "method": {"name": "HSE06, without phonons or spin–orbit coupling, but for the values that name the coupling", "program": "dft", "known_error": "In our tests on four oxides of alkali or alkaline-earth metals to which it gave over 4 eV, HSE06 was 1.0 to 1.7 eV narrower than the measured band gap."}, "notes": ["In hindsight, the tests on four oxides probably overstate HSE06's error by about a fifth, since for Li₂O and CaO they set its indirect gap against a measured one that is probably direct. With its direct gaps for those two, HSE06 is about 0.8 to 1.35 eV too narrow."], "caution": "The crystal's structure or ground state is in some doubt; see the notes after the results.", "structure": {"cell": {"a": 6.389, "c": 2.746}, "sites": [["Be", "6h", 0.0667, 0.4051, 0.25], ["O", "6h", 0.0907, 0.6866, 0.25]], "relaxed_in": "r²SCAN", "starting_structure": "a calculated one from the Alexandria database"}, "values": {"band_gap_eV": 8.31, "gap_type": "indirect", "valence_top_at": "M", "conduction_bottom_at": "Γ", "least_direct_gap_eV": 8.34, "least_direct_gap_at": "Γ", "band_gap_with_spin_orbit_eV": 8.31}, "measured": ["Measured on BeO (wurtzite, P63mc): band gap 10.6 eV.", "Measured on BeO (P63mc): band gap 10.6 eV."], "ground_state": {"method": "r²SCAN", "program": "dft", "energy_above_hull_meV_per_atom": 72, "band_gap_eV": 7.09, "magnetic_order": "none"}, "notes_on_the_results": {"notes": ["Spin–orbit coupling doesn't change the gap in r²SCAN on this structure, and so is taken not to change HSE06's.", "The remaining notes are on the crystal's structure and ground state.", "The crystal lies 72 meV per atom above another structure of this formula, a measured one (COD 9008861) in space group P6_3mc."]}, "run_times": {"this_property": ["HSE06 single point with band energies (12 atoms, 63 k-points, bands at 4 k-points): 8 s on 16 vCPUs (AMD EPYC).", "r²SCAN+SOC single point with band energies (12 atoms, 144 k-points, with a search for the band edges over many further k-points): 8 s on 16 vCPUs (AMD EPYC).", "Together these used 4.3 vCPU-minutes.", "Of these, the runs added for a study of the band edges with spin–orbit coupling (methods run: r²SCAN+SOC) used 2.1 vCPU-minutes.", "A calculation may also rest on runs that weren't added for it."]}}